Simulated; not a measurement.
{"formula": "Cs3AlTe3", "space_group": "P2_1/c", "property": "surface energy and band edges", "of": {"face": "(0 1 0)", "termination": "Cs, with Te at 2.12 Å beneath it as cut"}, "method": {"name": "r²SCAN+rVV10 on a slab", "program": "dft"}, "notes": ["The cut isn't flat, but goes round some atoms.", "The cut breaks 13.8 Cs–Te (3.80 to 4.25 Å) bonds per nm², for the two new faces together.", "The slab is bare and stoichiometric. A learned potential (PET-OMat) chose its cut and starting positions, from which r²SCAN+rVV10 relaxed it, with its middle held.", "The values leave out spin–orbit coupling.", "The remaining notes are on the crystal's structure and ground state.", "The gap in r²SCAN+rVV10 is typically 20 to 30% too narrow, by our tests.", "With spin–orbit coupling a gap in r²SCAN+rVV10 is usually too narrow, so it needn't be nearer the real one than the gap without."], "caution": "Some of these results are doubtful; see the notes after them.", "structure": {"cell": {"a": 9.04, "b": 14.28, "c": 11.875, "beta": 125.96}, "sites": [["Cs", "4e", 0.1239, 0.1232, 0.4896], ["Cs", "4e", 0.1445, 0.0825, 0.8861], ["Cs", "4e", 0.3795, 0.6853, 0.5879], ["Al", "4e", 0.4304, 0.0602, 0.3401], ["Te", "4e", 0.1405, 0.1659, 0.1925], ["Te", "4e", 0.3595, 0.6099, 0.8887], ["Te", "4e", 0.3865, 0.5634, 0.2656]], "relaxed_in": "r²SCAN+rVV10", "starting_structure": "a measured one from the Crystallography Open Database", "slab": {"atoms": 56, "thickness_A": 28.6, "surface_cell": {"a": 9.04, "b": 9.83, "gamma": 77.9}}}, "values": {"surface_energy_J_per_m2": null, "ionisation_energy_eV": null, "electron_affinity_eV": null}, "ground_state": {"method": "r²SCAN+rVV10", "program": "dft", "energy_above_hull_meV_per_atom": 0, "magnetic_order": "none"}, "notes_on_the_results": {"notes": ["More than 3.5 Å below the face, neighbouring atoms move 0.5 Å against each other as the slab relaxes, so it may no longer be a piece of this crystal. So its figures are unreliable, and none is given as a value.", "The remaining notes are on the crystal's structure and ground state.", "The ground state's band edges weren't searched for again with spin–orbit coupling, so its gap with that may be too wide."], "on_the_method": {"known_error": "None applies, since it gives no value."}}, "run_times": {"this_property": ["The learned potential PET-OMat, first guess at the structure, which DFT may not use (28 atoms): 12 s on 4 vCPUs (Intel Xeon).", "The learned potential PET-OMat, screening and relaxations of candidate slabs, 3 runs (at most 128 atoms): from 76 s (1 face) to 7.5 min (15 faces) on 16 vCPUs (AMD EPYC), summing to 11 min.", "r²SCAN+rVV10 relaxation in a fixed cell, 9 runs (4 k-points, cell with vacuum): from 32 s (28 atoms, 5 steps) to 4.4 min (84 atoms, 5 steps) on 16 vCPUs (Intel Xeon), summing to 17 min.", "r²SCAN+rVV10 single point, 15 runs: from 15 s (28 atoms, 18 k-points) to 3.3 min (84 atoms, 6 k-points, cell with vacuum) on 16 vCPUs, summing to 15 min.", "r²SCAN+rVV10 single point with band energies, 6 runs: from 18 s (28 atoms, 8 k-points, bands at 1 k-point) to 6.9 min (84 atoms, 6 k-points, bands at 12 k-points, cell with vacuum) on 16 vCPUs, summing to 20 min.", "HSE06 single point with band energies (28 atoms, 4 k-points, bands at 4 k-points): 1.7 min on 32 vCPUs (Intel Xeon).", "HSE06 single point, 3 runs (cell with vacuum): from 1.7 min (28 atoms, 4 k-points) to 4.2 min (56 atoms, 2 k-points) on 16 vCPUs (Intel Xeon), summing to 9.4 min.", "Together these used 20 vCPU-hours.", "These runs were for 5 cuts of its faces together."]}}